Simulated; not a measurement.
{"formula": "LiF", "space_group": "Fm-3m", "property": "the electronic and static permittivities, Born charges and optical vibrations at Γ", "method": {"name": "the dielectric response, starting from the crystal as relaxed in LDA", "program": "our DFT code", "run_in": "LDA", "as_run": ["Our DFT code calculated the response to a field and the vibrations at Γ by perturbation theory in LDA, for the relaxed crystal."], "by_quantity": ["birefringence: LDA, of the electrons alone, at long wavelengths; in size", "refractive index: LDA, of the electrons alone, at long wavelengths"], "in_general": "Perturbation theory gives the electronic permittivity and, except in most magnets, the Born charges. Where it can't take the ground state's functional, another stands in. Harmonic vibrations give the ions' part. Against measurements, r²SCAN's electronic permittivity was typically 5% off (HSE06's 2%), at worst 31% high or 66% low, and the top frequency 3%. Across 120 crystals, r²SCAN's static permittivity was typically 4% off below 20, and 21% above. Our DFT code gives the electrons' response and force constants. A repeat uses VASP. Our own scripts take slopes where runs give only forces or Berry phases, impose symmetry and sum rules, find the modes, and apply Gonze and Lee's formulas."}, "notes": ["Our DFT code calculated the response to a field and the vibrations at Γ by perturbation theory in LDA, for the relaxed crystal."], "values": {"electronic_permittivity": 2.12, "static_permittivity": 8.2, "refractive_index": 1.456, "birefringence": 0, "lowest_optical_vibration_at_Γ_in_cm⁻¹": 340, "highest_vibration_at_Γ_without_the_longitudinal_shift_in_cm⁻¹": 340, "highest_vibration_at_Γ_with_the_longitudinal_shift_in_cm⁻¹": 668}, "structure": {"cell": {"a": 3.909}, "sites": [["Li", "4a", 0, 0, 0], ["F", "4b", 0.5, 0.5, 0.5]], "relaxed_in": "LDA", "starting_structure": "a measured one from the Crystallography Open Database"}, "notes_on_the_results": {"notes": ["Electronic permittivity ε∞, with the ions held: 2.12. Well below the gap and above the vibrations, the mean gives a refractive index of 1.456.", "Born charges in e, as means over directions: Li +1.04, F −1.04.", "Static permittivity, with the ions free and the cell held: 8.20. The ions' part comes from the vibration at 340 cm⁻¹, whose kinetic energy is 73% Li and 27% F.", "Optical vibrations at Γ, without the longitudinal shift, in cm⁻¹: 340* (×3). Those marked * are infrared-active. With the field that a long polar wave brings, the highest frequency in any direction is 668 cm⁻¹."]}, "run_times": {"this_calculation": ["Our DFT code, LDA DFPT Γ-point phonons, permittivity and Born charges with their ground state (2 atoms, 8×8×8 k-mesh): 4 s on 4 vCPUs (Intel Xeon)."]}}